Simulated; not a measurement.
{"formula": "C2H6Br3InSe", "space_group": "Pnma", "property": "relaxed structure and formation energy", "method": {"name": "r²SCAN+rVV10", "program": "dft", "known_error": "On molecular and organic crystals with hydrogen in our tests, none with a Hubbard U, it put 14 formation energies 0.1 eV per atom below their measured enthalpies, and made volumes 5% too small, on average. Its competing phases and elements may have used any of our builds. Put on one zero, their energies agreed within 0.13 meV per atom in nine of ten, but about one magnetic run in fifty ended in another state."}, "notes": ["The hull is built from a list of measured and predicted phases of these elements, in the same method. Most of those were relaxed by a learned potential and then loosely by DFT, which in a few left the potential's cell as it was.", "The formation energy leaves out zero-point energy, which matters with so much hydrogen.", "The cohesive energy is relative to free atoms, and not to free molecules.", "An organic compound can lie far above the hull and still keep, since its bonds change only over high barriers.", "The groups are judged by their atoms' distances, and leave out bonds to metals.", "A label such as H1 counts that element's sites, in the structure's order.", "Our list of phases has no other structure of this formula, so none was compared.", "In a crystal of molecules, the gap in r²SCAN+rVV10 was typically 35 to 45% narrower than by G₀W₀ in our tests."], "structure": {"cell": {"a": 13.412, "b": 10.157, "c": 6.726}, "sites": [["In", "4c", 0.2359, 0.25, 0.1676], ["C", "8d", 0.0673, 0.1078, 0.8266], ["H", "8d", 0.0211, 0.1263, 0.9565], ["H", "8d", 0.0237, 0.1081, 0.6902], ["H", "8d", 0.1089, 0.0166, 0.8409], ["Se", "4c", 0.1641, 0.25, 0.7993], ["Br", "4c", 0.4234, 0.25, 0.1637], ["Br", "8d", 0.1708, 0.0433, 0.3297]], "relaxed_in": "r²SCAN+rVV10", "before_relaxation": {"source": "a measured one from the Crystallography Open Database", "space_group": "Pnma", "cell": {"a": 13.449, "b": 10.233, "c": 6.787}, "sites": [["In", "4c", 0.2352, 0.25, 0.169], ["C", "8d", 0.0685, 0.1087, 0.828], ["H", "8d", 0.0235, 0.1261, 0.9385], ["H", "8d", 0.03, 0.1024, 0.7058], ["H", "8d", 0.1038, 0.0263, 0.851], ["Se", "4c", 0.1641, 0.25, 0.8056], ["Br", "4c", 0.4203, 0.25, 0.159], ["Br", "8d", 0.1711, 0.0469, 0.3288]]}}, "values": {"formation_energy_eV_per_atom": -0.415, "energy_above_hull_meV_per_atom": 43, "cohesive_energy_eV_per_atom": 3.43, "band_gap_eV": 3.57, "gap_is_direct": true, "least_direct_gap_eV": 3.57, "density_g_per_cm3": 3.36, "volume_Å3_per_atom": 17.62, "magnetic_order": "none", "covalent_groups_of_non_metals_per_formula_unit": {"C2H6Se": 1}, "dimensions_of_bonding": 0, "is_polar": false, "nearest_neighbours_Å": {"C–H": 1.09, "C–Se": 1.95, "In–Br": 2.51}, "neighbours": {"In": "3 Br (1 at 2.51 and 2 at 2.52 Å) and 1 Se at 2.66 Å [InBr₃Se tetrahedron, angles 106 to 113°]", "C": "3 H at 1.09 Å and 1 Se at 1.95 Å", "H1, H2 and H3": "1 C at 1.09 Å", "Se": "2 C at 1.95 Å (96° apart) and 1 In at 2.66 Å", "Br1 and Br2": "1 In at 2.51 to 2.52 Å"}, "lowest_mixture_of_other_formulas": [{"formula": "CH4", "space_group": "I-43m", "share_of_atoms": 0.577, "formation_energy_eV_per_atom": -0.258, "structure_is_from": "the Materials Project"}, {"formula": "InBr3", "space_group": "C2/m", "share_of_atoms": 0.308, "formation_energy_eV_per_atom": -1.007, "structure_is_from": "the Materials Project"}, {"formula": "Se", "share_of_atoms": 0.077}, {"formula": "C", "share_of_atoms": 0.038}], "energy_above_that_mixture_meV_per_atom": 43}, "measured": ["Measured at 120 K: a = 13.449 Å, b = 10.233 Å and c = 6.787 Å (Gurnani et al., Dalton Transactions, 2009; COD 7000599). The relaxed volume is 1.9% smaller. In the measured cell, the relaxed fractional coordinates put every atom but H within 0.06 Å of its measured place, and every H within 0.15 Å. A measured place of H is often rough, above all where it was found with X-rays, which hardly see H and put it too near the atom that it is bonded to.", "Measured: volume 17.96 Å³/atom (120 K, diffraction)."], "notes_on_the_results": {"notes": ["DFT reaches this structure both by itself and after a learned potential has taken the relaxation's first steps. No distortion of lower symmetry was looked for, except any that an order of spins or orbitals brings, so the crystal may be unstable against one.", "The strongest bonds, judged by their lengths, form separate InC₂H₆SeBr₃ groups, and the shortest contact between those is H–H at 2.65 Å. Between atoms other than H it is C–C at 3.67 Å.", "The formation energy is relative to fcc In, graphite, H₂ molecules, trigonal Se and solid Br₂.", "The relaxed crystal is itself among the listed phases, and the Materials Project or the COD lists a sample in its space group.", "No moments survive from a start with parallel spins.", "The band gap is direct, at a point near k = (0, 0.22, 0). Here k is in the reciprocal axes of the conventional cell."]}, "run_times": {"relaxation_and_ground_state": ["The learned potential PET-MAD, first guess at the structure, which DFT may not use (52 atoms): 21 s on 4 vCPUs (AMD EPYC).", "r²SCAN+rVV10 single point, 2 runs (52 atoms, 12 k-points, spin-polarised): 10 to 13 s each on 16 vCPUs (AMD EPYC).", "r²SCAN+rVV10 relaxation, 4 runs (52 atoms): from 14 s (8 k-points, 5 steps) to 24 s (12 k-points, 10 steps) on 16 vCPUs (AMD EPYC), summing to 68 s.", "r²SCAN+rVV10 single point with band energies, 2 runs (52 atoms, 12 k-points): 9 s (bands at 12 k-points) and 18 s (bands at 40 k-points) on 16 vCPUs (AMD EPYC).", "Together these used 33 vCPU-minutes."]}}